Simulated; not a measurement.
{"formula": "Rb2PaUSe6", "space_group": "Fm-3m", "property": "magnetic ground state among collinear orders", "method": {"name": "r²SCAN+rVV10", "program": "dft", "known_error": "On compounds of Ce, Yb and the actinides in our tests, it told rightly whether a magnet has a net moment or is an antiferromagnet in 29 of 41, and gave moments to 30 of 43 that have no magnetic order. Its competing phases and elements may have used any of our builds. Put on one zero, their energies agreed within 0.13 meV per atom in nine of ten, but about one magnetic run in fifty ended in another state."}, "notes": ["The moments are spins alone, and a site's is that within a sphere whose radius is about 0.4 of its atom's shortest bond.", "The values with spin–orbit coupling rest on a further run, with no atom moved and the spins started along c. All the others leave it out. A small change in an actinide's spin doesn't show that the coupling matters little.", "Few compounds of Pa have been made, so a missing competing phase is likelier than usual.", "A partly filled 5f shell has several states in r²SCAN, and a calculation can end in one that is up to 0.1 eV per atom above the lowest, with another gap and another ranking of the magnetic orders.", "The moments on uranium are the spins alone, without the orbital moment, which opposes the spin and is usually as large or larger. The real moments on uranium, and their order, may be quite different, or they may vanish.", "r²SCAN puts the filled 5f levels of uranium too high and the empty ones too low, so the real gap may be much wider than r²SCAN's.", "With spin–orbit coupling a gap in r²SCAN+rVV10 is usually too narrow, so it needn't be nearer the real one than the gap without."], "caution": "Some of these results are doubtful; see the notes after them.", "structure": {"cell": {"a": 10.897}, "sites": [["Rb", "8c", 0.25, 0.25, 0.25], ["Pa", "4a", 0, 0, 0], ["U", "4b", 0.5, 0.5, 0.5], ["Se", "24e", 0.2508, 0, 0]], "relaxed_in": "r²SCAN+rVV10", "starting_structure": "a calculated one from the Alexandria database"}, "values": {"magnetic_order": "antiferromagnetic", "kind_of_order_is_decided_in_this_method": true, "net_moment_μB_per_formula_unit": 0.0, "site_moments_μB": {"U": [1.28, -1.28], "Se": [0.04, -0.04]}, "with_spin_orbit": {"sizes_of_spin_moments_μB": {"U": 1.16}}, "without_it_on_the_same_k_points": {"sizes_of_spin_moments_μB": {"U": 1.28}}, "list_of_orders": [{"order": "the ground state's order (spins opposed in half of the U–U pairs at 7.71 Å)", "energy_meV_per_magnetic_atom": -3.6}, {"order": "spins opposed in 2/3 of the U–U pairs at 7.71 Å", "energy_meV_per_magnetic_atom": -0.1}, {"order": "parallel spins", "energy_meV_per_magnetic_atom": 0}, {"order": "no moments", "energy_meV_per_magnetic_atom": 803}]}, "ground_state": {"method": "r²SCAN+rVV10", "program": "dft", "energy_above_hull_meV_per_atom": 18}, "notes_on_the_results": {"notes": ["By their coarse meshes of k-points, the list's energies can be several meV off.", "Spins are opposed in half of the U–U pairs at 7.71 Å and in all at 10.90 Å. The spins form alternating (111) layers, 6.3 Å apart. With its spins parallel, the net moment is 1.00 μB per formula unit, which counts the spin outside the spheres too.", "This is the lowest state found from four collinear starts. The list's distances and energies, per U, are from rougher runs with fewer k-points, on the structure relaxed from parallel spins. With the full k-points, and relaxed only where that promised a gain, this state lies 3.8 meV per U below parallel spins. Relaxing this order promised next to no gain, so its structure is the one to which the parallel start relaxed. In the list, the state at +803 is a metal.", "The ground state's band edges weren't searched for again with spin–orbit coupling, so its gap with that may be too wide."]}}